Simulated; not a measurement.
{"formula": "NaTlZnF6", "space_group": "P-31c", "property": "effective masses", "method": {"name": "r²SCAN without spin–orbit coupling or phonons, as the bare bands' conductivity masses, averaged over each edge's carriers at 300 K", "program": "The DFT code and BoltzTraP2 26.3.1", "known_error": "We have no test on bands as narrow as its holes', whose masses depend strongly on the functional, and whose real carriers often hop as small polarons, while in our tests the electrons' masses of 12 semiconductors were 8% off HSE06's."}, "notes": ["A carrier's mass is the harmonic mean over directions.", "The distance to the next band is the least at one k-point, among the states within 0.1 eV of the edge.", "Values are capped at 50 mₑ. A heavier mass is only rough, and the interpolation's noise can make it far too light.", "Coordinates of k are in the reciprocal axes of the conventional cell.", "The remaining notes are on the crystal's structure and ground state.", "The gap of a halide in r²SCAN is typically 25 to 35% too narrow, by our tests."], "values": {"electron_mass_mₑ": 0.73, "electron_masses_by_direction_mₑ": {"in the ab plane": 0.69, "along c": 0.83}, "electron_density_of_states_mass_mₑ": 0.71, "effective_density_of_conduction_states_at_300_K_per_cm3": 1.5e+19, "conduction_bottom_at": "Γ", "distance_to_the_next_conduction_band_eV": 0.69, "hole_mass_mₑ": 32, "hole_masses_by_direction_mₑ": {"in the ab plane": 26, "along c": "over 50"}, "hole_density_of_states_mass_mₑ": 31, "effective_density_of_valence_states_at_300_K_per_cm3": 4.4e+21, "valence_top_at": "near k = (0.66, −0.33, 0.44)", "distance_to_the_next_valence_band_eV": 0.0}, "structure": {"cell": {"a": 5.566, "c": 9.341}, "sites": [["Na", "2b", 0, 0, 0], ["Tl", "2c", "1/3", "2/3", 0.25], ["Zn", "2d", "2/3", "1/3", 0.25], ["F", "12i", 0.0198, 0.3624, 0.6337]], "relaxed_in": "r²SCAN", "starting_structure": "a calculated one from the Alexandria database"}, "ground_state": {"method": "r²SCAN", "program": "dft", "energy_above_hull_meV_per_atom": 34, "magnetic_order": "none"}, "notes_on_the_results": {"notes": ["Holes, whose edge lies at a point near k = (0.66, −0.33, 0.44): 25.9 mₑ in the ab plane and 62 along c, with a harmonic mean of 32.1. Their density-of-states mass, with all bands and valleys, is 31.1 mₑ. At the edge's own wavevector, the next band lies 0.02 eV lower. Among the states within 0.1 eV of the edge, that vertical distance falls to zero.", "The interpolation failed our checks on a uniform k-mesh of 320 points, so these masses are from one of 648, with any finer points near the band edges."]}, "run_times": {"this_property": ["r²SCAN single point with band energies, 4 runs (18 atoms, 48 k-points): from 6 s (bands at 1 k-point) to 22 s (bands at 40 k-points) on 4 vCPUs (Intel Xeon), summing to 56 s.", "r²SCAN single point with band energies, 8 runs (18 atoms, 48 k-points): from 9 s (bands at 93 k-points) to 34 s (bands at 320 k-points) on 16 vCPUs (Intel Xeon), summing to 2.6 min.", "BoltzTraP2, band interpolation and Boltzmann transport, 2 runs (18 atoms, 6 bands): 7 s (134 irreducible k-points) and 11 s (487 irreducible k-points) on 4 vCPUs (AMD EPYC).", "Together these used 47 vCPU-minutes."]}}